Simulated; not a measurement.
{"formula": "La3YTi4O14", "space_group": "R-3m", "property": "effective masses", "method": {"name": "r²SCAN without spin–orbit coupling or phonons, as the bare bands' conductivity masses, averaged over each edge's carriers at 300 K", "program": "The DFT code and BoltzTraP2 26.3.1", "known_error": "In our tests against HSE06 with spin–orbit coupling, r²SCAN's mean masses were 8% off for the electrons of 12 semiconductors and 13% off for the holes of nine, which were mostly too light."}, "notes": ["A carrier's mass is the harmonic mean over directions.", "The distance to the next band is the least at one k-point, among the states within 0.1 eV of the edge.", "The remaining notes are on the crystal's structure and ground state.", "In a wide-gap oxide of Ti, V, Nb, Ta, Mo or W, the gap in r²SCAN is typically 0 to 15% below the measured edge of absorption, by our tests."], "structure": {"cell": {"a": 7.314, "c": 17.926}, "sites": [["La", "9d", 0.5, 0, 0.5], ["Y", "3a", 0, 0, 0], ["Ti", "3b", 0, 0, 0.5], ["Ti", "9e", 0.5, 0, 0], ["O", "6c", 0, 0, 0.1188], ["O", "18h", 0.1321, 0.8679, 0.441], ["O", "18h", 0.134, 0.866, 0.6902]], "relaxed_in": "r²SCAN", "starting_structure": "a calculated one from the Materials Project"}, "values": {"electron_mass_mₑ": 1.3, "electron_masses_by_direction_mₑ": {"in the ab plane": 1.3, "along c": 1.2}, "electron_density_of_states_mass_mₑ": 1.8, "effective_density_of_conduction_states_at_300_K_per_cm3": 6e+19, "conduction_bottom_at": "Γ", "distance_to_the_next_conduction_band_eV": 0.0, "hole_mass_mₑ": 1.4, "hole_masses_by_direction_mₑ": {"in the ab plane": 1.4, "along c": 1.4}, "hole_density_of_states_mass_mₑ": 3.3, "effective_density_of_valence_states_at_300_K_per_cm3": 1.5e+20, "valence_top_at": "Γ", "distance_to_the_next_valence_band_eV": 0.0}, "ground_state": {"method": "r²SCAN", "program": "dft", "energy_above_hull_meV_per_atom": 50, "magnetic_order": "none"}, "notes_on_the_results": {"notes": ["Two bands meet at the conduction bottom.", "Two bands meet at the valence top."]}, "run_times": {"this_property": ["r²SCAN single point with band energies, 5 runs (22 atoms, 50 k-points): from 7 s (bands at 32 k-points) to 29 s (bands at 320 k-points) on 16 vCPUs (AMD EPYC), summing to 1.8 min.", "r²SCAN single point with band energies (22 atoms, 50 k-points, bands at 24 k-points): 16 s on 4 vCPUs (AMD EPYC).", "BoltzTraP2, band interpolation and Boltzmann transport (22 atoms, 14 bands, 472 irreducible k-points): 16 s on 4 vCPUs (Intel Xeon).", "Together these used 31 vCPU-minutes."]}}